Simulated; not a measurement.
{"formula": "CrRh5Al4", "space_group": "P4/mmm", "property": "altermagnetism and spin splitting", "method": {"name": "r²SCAN", "program": "dft", "known_error": "Its classing of a given order agreed with a second analysis for all 137 antiferromagnets in our tests, so it is as sure as the calculated order and structure."}, "notes": ["These values belong to the calculated collinear order, which may well not be the real one, and another order would have others.", "In the calculated order, spins are opposed in all of the Cr–Cr pairs at 2.96 Å and in none at 4.18 Å. The real crystal's pattern can be another.", "The remaining notes are on the crystal's structure and ground state.", "r²SCAN puts the magnetic metals Cr, Fe and Co too low in energy beside many of their compounds, so one that has been made can seem unstable, most of all where that element is among its competing phases.", "A non-collinear magnetic order, of which none was calculated, may be lower.", "r²SCAN can give a metal moments that are too large, or that the real one lacks, and can choose the wrong order."], "caution": "The crystal's structure or ground state is in some doubt; see the notes after the results.", "values": {"is_altermagnet": false, "largest_spin_moment_within_a_sphere_μB": 3.14}, "structure": {"cell": {"a": 2.956, "c": 15.291}, "sites": [["Cr", "1a", 0, 0, 0], ["Rh", "1d", 0.5, 0.5, 0.5], ["Rh", "2h", 0.5, 0.5, 0.1107], ["Rh", "2h", 0.5, 0.5, 0.3053], ["Al", "2g", 0, 0, 0.2036], ["Al", "2g", 0, 0, 0.4015]], "relaxed_in": "r²SCAN", "starting_structure": "a calculated one from the Alexandria database"}, "ground_state": {"method": "r²SCAN", "program": "dft", "energy_above_hull_meV_per_atom": 10, "magnetic_order": "antiferromagnetic"}, "notes_on_the_results": {"notes": ["It isn't an altermagnet, since a translation takes one spin's atoms to the other's, which makes the two spins' bands the same at every k-point. None of the orders that were searched is one.", "The remaining notes are on the crystal's structure and ground state.", "Against the structure on which the magnetic orders were first compared, the lowest one's relaxation strains the crystal by up to 2.1% and shifts atoms by up to 0.09 Å."]}}